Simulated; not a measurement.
{"material": "amorphous B₆₀H₃₃C₇ at 1.481 g/cm³", "nominal_atomic_percent": {"B": 60.0, "C": 7.0, "H": 33.0}, "how_its_cells_were_made": "Learned potentials (NEPs) cooled 6 melts of about 130 atoms (starting temperature 2200 to 2400 K) at 4.7 to 21 K/ps, at the stated density. Of several coolings of each, the amorphous one of lowest energy was annealed by the learned potential PET-MAD. The amorphous ones were 6 from NEP89. VASP, in r²SCAN+rVV10 without spin, then relaxed each glass's atoms at 0 K. Springs hindered gas molecules from forming while it was hot. The density is an input. So fast a quench leaves far more dangling bonds than a real film has, and the composition may really crystallise or unmix.", "caution": "Some of these results are doubtful; see the notes after them.", "remarks": ["Some of these results are doubtful; see the notes after them."], "cell": "Number 3 of 3. One cell's values scatter about the glass's.", "atoms_in_the_cell": {"B": 79, "C": 9, "H": 43}, "structure": {"method": "A learned potential's quench, last relaxed in r²SCAN+rVV10 by our DFT code.", "cubic_cell_side_angstrom": 10.408, "positions_angstrom": {"B": [[9.2, 0.35, 1.02], [9.67, 5.59, 3.24], [2.13, 7.78, 2.02], [8.35, 9.17, 4.61], [0.81, 5.86, 0.62], [6.68, 3.97, 3.02], [7.71, 0.71, 0.15], [1.7, 3.98, 3.28], [2.82, 8.32, 0.51], [1.5, 4.7, 9.86], [7.96, 2.31, 9.78], [1.05, 8.29, 0.72], [2.38, 5.15, 7.07], [7.84, 5.36, 3.66], [9.58, 2.89, 10.16], [9.37, 9.85, 6.0], [1.81, 9.89, 10.29], [7.97, 3.6, 3.94], [2.85, 4.69, 8.67], [10.03, 3.45, 7.51], [0.61, 8.27, 7.87], [8.46, 6.15, 2.12], [8.23, 3.53, 0.63], [9.36, 1.54, 2.32], [9.82, 0.37, 8.63], [9.38, 8.47, 7.16], [9.62, 3.16, 1.58], [0.39, 3.55, 9.19], [8.5, 3.9, 7.0], [6.83, 5.53, 2.11], [3.76, 2.4, 10.31], [1.36, 0.89, 1.03], [9.38, 8.21, 5.43], [0.83, 0.86, 7.67], [1.2, 0.03, 2.73], [0.51, 8.89, 6.15], [9.04, 2.35, 6.65], [9.59, 0.85, 6.99], [7.74, 0.95, 1.93], [0.87, 5.56, 2.52], [1.67, 9.76, 7.18], [1.24, 2.49, 7.9], [3.01, 10.36, 3.24], [9.26, 10.3, 4.05], [0.67, 8.69, 2.4], [9.52, 4.28, 4.3], [8.6, 9.98, 7.61], [2.11, 8.91, 3.34], [10.32, 1.72, 0.82], [3.96, 0.3, 1.82], [3.86, 3.44, 8.78], [7.87, 5.25, 0.69], [10.03, 4.05, 5.96], [9.81, 5.1, 1.53], [3.01, 4.09, 10.26], [8.36, 3.25, 5.44], [0.93, 9.87, 8.78], [2.59, 1.3, 2.2], [2.71, 3.36, 7.32], [1.12, 4.05, 6.94], [0.57, 0.9, 4.66], [0.29, 9.86, 1.18], [2.73, 5.73, 0.62], [5.37, 3.05, 0.43], [2.74, 7.25, 8.85], [7.0, 2.17, 0.88], [2.7, 2.98, 2.47], [1.45, 5.63, 8.38], [9.24, 1.21, 9.9], [3.61, 8.95, 2.13], [3.68, 9.75, 0.36], [0.06, 4.1, 2.83], [7.99, 2.71, 2.28], [0.63, 0.22, 6.1], [10.38, 7.3, 6.32], [3.78, 3.48, 1.25], [6.6, 4.12, 1.17], [9.59, 9.1, 8.71], [3.01, 0.96, 0.51]], "C": [[6.32, 7.32, 8.02], [5.01, 2.68, 9.29], [5.62, 1.37, 5.85], [4.77, 6.9, 4.94], [1.15, 7.09, 8.8], [3.39, 6.96, 10.22], [10.25, 0.9, 3.45], [0.45, 7.16, 10.2], [2.07, 6.22, 1.95]], "H": [[0.2, 6.42, 3.47], [10.16, 8.21, 2.95], [5.89, 6.26, 2.17], [7.42, 10.09, 7.69], [7.75, 4.66, 7.52], [2.84, 9.63, 7.0], [5.07, 0.66, 2.05], [4.48, 6.96, 10.2], [5.11, 1.79, 4.99], [4.61, 9.6, 10.03], [4.15, 6.43, 4.18], [6.72, 7.69, 8.96], [5.62, 3.57, 3.42], [8.53, 7.32, 1.97], [7.14, 7.05, 7.35], [3.33, 7.69, 7.92], [7.42, 2.63, 8.79], [4.57, 8.35, 2.49], [0.29, 6.18, 6.29], [6.97, 10.32, 10.07], [6.48, 0.79, 5.51], [7.84, 5.85, 10.07], [1.31, 2.62, 9.17], [4.94, 0.71, 6.39], [5.7, 8.08, 7.55], [5.59, 7.43, 4.46], [5.46, 1.82, 8.81], [9.03, 8.64, 9.64], [5.96, 2.17, 6.5], [5.17, 6.13, 5.6], [2.0, 4.41, 4.36], [7.48, 6.01, 4.58], [3.46, 0.19, 4.32], [5.73, 1.89, 0.99], [7.08, 0.31, 2.67], [5.72, 6.43, 8.2], [8.82, 2.07, 5.36], [4.17, 7.6, 5.52], [9.79, 7.2, 10.09], [3.39, 2.86, 6.48], [2.79, 5.82, 6.18], [7.18, 9.13, 4.79], [2.14, 8.45, 4.44]]}}, "density": {"method": "It's an input.", "g_per_cm3": 1.48}, "pressure": {"method": "The static pressure at that density, in r²SCAN+rVV10 by our DFT code.", "known_error": "It was within 1.5 GPa of VASP's in 19 films. It depends on the quench, and isn't a prediction of a deposited film's stress.", "gpa": 1.7}, "thermal_conductivity": {"method": "Calculated by the harmonic theory of Allen and Feldman, in r²SCAN+rVV10 without spin, by our plane-wave PAW DFT code. That relaxed the cell's atoms again at its volume, to 0.003 eV/Å, and found its force constants by perturbation theory, at 500 eV and the k-point (¼, ¼, ¼). They were interpolated to 4×4×4 wavevectors. The long-ranged forces of the Born charges are left out in this cell, where the filled and empty levels at that k-point, which may be a defect's, lie within 0.5 eV, and the levels there are smeared by 0.05 eV. A mode's diffusivity sums its couplings to the others by the heat flux, and we gave that sum's delta function a Gaussian's standard deviation of 1.9 meV, which is four spacings of the lower half of the modes. The modes have Bose–Einstein statistics, and the structure is frozen at every temperature. Anharmonicity, the long free paths of sound waves, any electrons' heat and a film's interfaces are left out.", "known_error": "It failed its check, and can read far too low. For 17 films of silicon nitride, silicon and carbon at room temperature, it gave a median 0.7 of the measured value, and 0.4 to 1.0 for eight in ten. It told them apart no better than one constant does. Hydrogenated silicon came out at a third of the measured value, and a bulk diamond-like carbon at under a tenth. Three carbon films read 0.8 to 1.5 at room temperature, and 0.4 to 0.9 at 100 K.", "cautions": ["Some of these results are doubtful; see the notes after them."], "at_300_k_w_per_m_k": 0.549, "along_x_y_and_z_at_300_k_w_per_m_k": [0.401, 0.67, 0.576], "by_temperature_w_per_m_k": {"100 K": 0.237, "150 K": 0.339, "200 K": 0.424, "250 K": 0.493, "300 K": 0.549, "400 K": 0.628, "500 K": 0.677, "600 K": 0.709}, "notes_on_the_results": {"cautions": ["In this cell, halving or doubling the Gaussian changes the value at 100 K by 15%."]}}, "notes_on_the_results": {"caution": ["Some or all of this glass's cells have partly unmixed, into domains about as wide as a cell. So the values can depend on the cell's size, and needn't be a uniform glass's."], "remarks": ["At this density 3 of the 6 melts ended with a large hole, or with no network that runs through the cell in all three directions, and are left out.", "The cells together hold free molecules, which a real film might lose: 6 CH4."]}, "run_times": ["r²SCAN+rVV10 relaxation, perturbation theory and Allen–Feldman sums in our DFT code (131 atoms): 594 s on 16 vCPUs (AMD EPYC)."]}